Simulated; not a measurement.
{"formula": "AgAlS2", "space_group": "P3m1", "property": "surface energy and band edges", "of": {"face": "(2 0 -2 1)", "terminations": ["half a plane of S, with Ag at 0.53 Å beneath it as cut", "half a plane of S, with Al at 0.69 Å beneath it as cut"]}, "method": {"name": "r²SCAN on a slab", "program": "dft"}, "notes": ["The cut leaves half of one plane on each side, and a face that ends in a whole plane can have very different values.", "The cut breaks 8.1 Al–S (2.38 to 2.46 Å) and 6.1 Ag–S (2.71 Å) bonds per nm², for the two new faces together.", "The slab's two sides differ, so its energy and stress are their means, and any pair of numbers is in the order of the terminations.", "The slab is bare and stoichiometric. A learned potential (PET-OMat) chose its cut.", "The remaining notes are on the crystal's structure and ground state.", "The measured crystal that matches it was made under high pressure, and may be only metastable at normal pressure.", "A real form can lie above another if it is made at high pressure or temperature. DFT can also misrank two forms, as r²SCAN puts rutile above anatase, and hcp Co above bcc.", "r²SCAN puts Cu's and Ag's filled d levels too high, so such a compound's gap is typically 0.6 to 1.1 eV too narrow, and can close."], "caution": "Some of these results are doubtful; see the notes after them.", "structure": {"cell": {"a": 3.518, "c": 6.852}, "sites": [["Ag", "1a", 0, 0, 0], ["Al", "1b", "1/3", "2/3", 0.4651], ["S", "1a", 0, 0, 0.6461], ["S", "1c", "2/3", "1/3", 0.2613]], "relaxed_in": "r²SCAN", "starting_structure": "a measured one from the Crystallography Open Database", "slab": {"atoms": 88, "thickness_A": 16.4, "surface_cell": {"a": 7.04, "b": 14.15, "gamma": 82.9}}}, "values": {"mean_surface_energy_J_per_m2": null, "ionisation_energy_eV": null, "electron_affinity_eV": null}, "ground_state": {"method": "r²SCAN", "program": "dft", "energy_above_hull_meV_per_atom": 74, "magnetic_order": "none"}, "notes_on_the_results": {"notes": ["As cut, the slab has an electric field inside, from a polar cut or from charge that passes between its sides, and it wasn't relaxed. Another termination of this face needn't have one. Such a field tilts a slab's levels, and makes its energy depend on its thickness. So its figures are unreliable, and none is given as a value.", "The remaining notes are on the crystal's structure and ground state.", "The crystal lies 74 meV per atom above another structure of this formula, a measured one (COD 1509153) in space group I-42d."], "on_the_method": {"known_error": "None applies, since it gives no value."}}, "run_times": {"this_property": ["The learned potential PET-OMat, first guess at the structure, which DFT may not use (4 atoms): 8 s on 4 vCPUs (Intel Xeon).", "The learned potential PET-OMat, screening and relaxations of candidate slabs, 4 runs (at most 128 atoms): from 28 s (1 face) to 3.7 min (12 faces) on 16 vCPUs, summing to 7.4 min.", "r²SCAN single point, 10 runs: from 19 s (40 atoms, 12 k-points, cell with vacuum) to 7.1 min (64 atoms, 64 k-points, cell with vacuum) on 16 vCPUs, summing to 18 min.", "r²SCAN single point, 10 runs: from 4 s (4 atoms, 162 k-points) to 53 s (4 atoms, 2,816 k-points) on 4 vCPUs (AMD EPYC), summing to 4.0 min.", "r²SCAN relaxation in a fixed cell, 4 runs (cell with vacuum): from 51 s (28 atoms, 9 k-points, 7 steps) to 9.6 min (64 atoms, 14 k-points, 9 steps) on 16 vCPUs (AMD EPYC), summing to 16 min.", "r²SCAN single point with band energies, 2 runs (cell with vacuum): 60 s (40 atoms, 12 k-points, bands at 20 k-points) and 4.5 min (64 atoms, 16 k-points, bands at 23 k-points) on 16 vCPUs (AMD EPYC).", "r²SCAN single point with band energies, 2 runs (4 atoms, bands at 1 k-point): 2 s (108 k-points) and 2 s (196 k-points) on 4 vCPUs (AMD EPYC).", "HSE06 single point with band energies (4 atoms, 196 k-points, bands at 4 k-points): 14 s on 16 vCPUs (AMD EPYC).", "Together these used 13 vCPU-hours.", "These runs were for 5 cuts of its faces together."]}}